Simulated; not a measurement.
{"formula": "Ta3SCl7", "space_group": "Cm", "property": "relaxed structure and formation energy", "method": {"name": "r²SCAN+rVV10", "program": "dft", "known_error": "On layered crystals in our tests, it missed measured formation enthalpies by 0.08 eV per atom and volumes by 1.9% on average. Its competing phases and elements may have used any of our builds. Put on one zero, their energies agreed within 0.13 meV per atom in nine of ten, but about one magnetic run in fifty ended in another state."}, "notes": ["A learned potential took the relaxation's first steps, and DFT finished it. No distortion of lower symmetry was looked for, except any that an order of spins or orbitals brings, so the crystal may be unstable against one.", "The values with spin–orbit coupling rest on a further run, with no atom moved. All the others leave it out.", "The hull is built from a list of measured and predicted phases of these elements, in the same method. Most of those were relaxed by a learned potential and then loosely by DFT, which in a few left the potential's cell as it was.", "In our tests the cohesive energies of 22 transition metals missed by 0.4 eV per atom on average, and a compound carries its elements' errors in proportion.", "A label such as Ta1 counts that element's sites, in the structure's order.", "The formation energy is relative to bcc Ta, orthorhombic S₈ and Cl₂ molecules.", "Our list of phases has no other structure of this formula, so none was compared."], "caution": "Some of these results are doubtful; see the notes after them.", "structure": {"cell": {"a": 11.743, "b": 6.776, "c": 8.354, "beta": 133.58}, "sites": [["Ta", "2a", 0, 0, 0], ["Ta", "4b", 0.2081, 0.2068, 0.0022], ["S", "2a", -0.0026, 0, 0.7117], ["Cl", "2a", 0.4347, 0, 0.264], ["Cl", "2a", 0.531, 0, 0.7839], ["Cl", "2a", 0.9135, 0, 0.2205], ["Cl", "4b", 0.1805, 0.2516, 0.26], ["Cl", "4b", 0.2816, 0.2482, 0.7828]], "relaxed_in": "r²SCAN+rVV10", "before_relaxation": {"source": "a calculated one from the Alexandria database", "space_group": "Cm", "cell": {"a": 11.879, "b": 6.857, "c": 8.916, "beta": 130.62}, "sites": [["Ta", "2a", 0, 0, 0], ["Ta", "4b", 0.2071, 0.207, 0.0002], ["S", "2a", 0.011, 0, 0.7399], ["Cl", "2a", 0.4189, 0, 0.2349], ["Cl", "2a", 0.5431, 0, 0.8059], ["Cl", "2a", 0.9011, 0, 0.1971], ["Cl", "4b", 0.1693, 0.2493, 0.2344], ["Cl", "4b", 0.2931, 0.2499, 0.8058]]}}, "values": {"formation_energy_eV_per_atom": -1.573, "energy_above_hull_meV_per_atom": 0, "cohesive_energy_eV_per_atom": 4.96, "band_gap_eV": 1.1, "gap_is_direct": true, "least_direct_gap_eV": 1.1, "density_g_per_cm3": 5.68, "volume_Å3_per_atom": 21.89, "magnetic_order": "none", "formation_energy_with_spin_orbit_eV_per_atom": -1.568, "band_gap_with_spin_orbit_eV": 1.09, "least_direct_gap_with_spin_orbit_eV": 1.11, "dimensions_of_bonding": 2, "is_polar": true, "nearest_neighbours_Å": {"Ta–S": 2.39, "Ta–Cl": 2.4}, "neighbours": {"Ta1 and Ta2": "1 S at 2.39 Å, 5 Cl at 2.40 to 2.65 Å and 2 Ta at 2.80 to 2.81 Å [TaSCl₅ octahedron, uneven bonds, angles 79 to 108°]", "S": "3 Ta at 2.39 Å", "Cl1 and Cl4": "2 Ta at 2.40 to 2.41 Å (71° apart)", "Cl2 and Cl5": "2 Ta at 2.52 Å (104° apart)", "Cl3": "3 Ta at 2.65 Å"}, "lowest_mixture_of_other_formulas": [{"formula": "Ta2Cl5", "space_group": "Ia-3d", "share_of_atoms": 0.636, "formation_energy_eV_per_atom": -1.591, "structure_is_from": "the Materials Project"}, {"formula": "TaCl5", "space_group": "C2/m", "share_of_atoms": 0.218, "formation_energy_eV_per_atom": -1.654, "structure_is_from": "the Materials Project"}, {"formula": "Ta3S5", "space_group": "P1", "share_of_atoms": 0.145, "formation_energy_eV_per_atom": -1.266, "structure_is_by_analogy": true}], "energy_above_that_mixture_meV_per_atom": -16}, "notes_on_the_results": {"notes": ["Through its 1 S and 5 Cl, each Ta shares edges with 4 Ta.", "The strongest bonds, judged by their lengths, form layers, and the shortest contact between those is S–Cl at 3.40 Å.", "No lower state came from starting with parallel or opposed spins.", "The band gap is direct, at the zone-boundary point k = (1, 0, −0.5). The valence bands are as high at a point near k = (0.3, 0.62, −0.25), to within 0.01 eV. Here k is in the reciprocal axes of the conventional cell.", "At its size, the gap in r²SCAN+rVV10 is typically 20 to 40% too narrow, by our tests, and can be under half the real one."]}, "run_times": {"relaxation_and_ground_state": ["The learned potential PET-MAD, first guess at the structure, which DFT may not use (11 atoms): 8 s on 4 vCPUs (Intel Xeon).", "r²SCAN+rVV10 single point, 4 runs (11 atoms): from 8 s (3×3×3 k-mesh, light settings) to 21 s (32 k-points, spin-polarised) on 4 vCPUs (Intel Xeon), summing to 57 s.", "r²SCAN+rVV10 relaxation, 3 runs (11 atoms): from 5 s (45 k-points, 2 steps) to 23 s (180 k-points, 2 steps) on 16 vCPUs (Intel Xeon), summing to 49 s.", "r²SCAN+rVV10 single point with band energies (11 atoms, 45 k-points, bands at 70 k-points): 16 s on 16 vCPUs (Intel Xeon).", "r²SCAN+rVV10 single point with band energies, 2 runs (11 atoms, 45 k-points): 21 s (bands at 30 k-points) and 27 s (bands at 36 k-points) on 4 vCPUs (Intel Xeon).", "r²SCAN+rVV10+SOC single point with band energies (11 atoms, 3×3×3 k-mesh, bands at 11 k-points): 9 s on 16 vCPUs (Intel Xeon).", "Together these used 27 vCPU-minutes."]}}